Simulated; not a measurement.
{"formula": "Sr4Ga2Si5", "space_group": "P2/m", "property": "optical response and colour of a metal", "method": {"name": "r²SCAN", "program": "dft", "known_error": "In our tests on 21 metals, its reflectance near 633 nm missed the measured one by 4 percentage points in the median, but by 19 to 28 in copper, TiN and AuAl₂, and in an earlier test by 38 in VN."}, "notes": ["The spectrum is that of independent particles, without local fields or spin–orbit coupling. The free electrons' damping isn't calculated, but taken as 0.1 eV. The transitions between bands are smeared by 0.1 eV, and their lifetimes, which would smooth peaks and dips, are left out.", "A reflectance is a flat surface's at normal incidence, and the colour is that of its mirror reflection in daylight. They and ε are means over polarisations. The film is free-standing and has that mean ε, and the sunlight is AM1.5G. The sphere is far smaller than the wavelength, and a value for a range is a mean over photon energy. The dip is the lowest clear local minimum from 390 to 750 nm, and its place is only rough.", "The lowest plasmon is taken as the first energy at which ε₁ rises through zero with an ε₂ under 2, or under 5 if that zero is sharp. The strongest peak of energy loss can lie far higher. Over 8 eV ε₁ often grazes zero, so the plasmon can be many eV wide, and another zero could have counted. Its energy hasn't been tested against measurement."], "values": {"unscreened_plasma_energy_of_free_electrons_eV": 3.15, "least_unscreened_plasma_energy_over_polarisations_eV": 2.9, "polarisation_of_plasmon_and_onset": "in the direction in which the crystal conducts best", "lowest_plasmon_eV": 12.57, "interband_onset_eV": null, "reflectance_percent": {"450 nm": 46, "550 nm": 48, "633 nm": 43, "650 nm": 42}, "permittivity_at_633_nm": {"ε1": 4.5, "ε2": 15}, "dip_in_reflectance": {"wavelength_nm": 700, "reflectance_percent": 41}, "interband_ε2": {"0.5 eV": 24, "0.75 eV": 23, "1 eV": 21, "1.25 eV": 19, "1.5 eV": 18, "2 eV": 15, "3 eV": 9.0, "5 eV": 7.5}, "colour_CIELAB": {"L*": 74, "a*": -5, "b*": 1, "C*": 5}, "sunlight_absorbed_by_an_opaque_piece_percent": 52, "daylight_through_a_10_nm_film_percent": 27, "width_of_hyperbolic_range_eV": 0.0, "absorption_of_a_small_sphere_in_water_um2_per_um3": {"400 to 700 nm": 15, "700 to 1350 nm": 7.8}, "mean_interband_ε2_from_800_to_2500_nm": 21}, "structure": {"cell": {"a": 7.226, "b": 4.707, "c": 8.081, "beta": 94}, "sites": [["Sr", "2m", 0.2257, 0, 0.352], ["Sr", "2m", 0.2656, 0, 0.8675], ["Ga", "2n", 0.4196, 0.5, 0.6254], ["Si", "1b", 0, 0.5, 0], ["Si", "2n", 0.0851, 0.5, 0.6338], ["Si", "2n", 0.3986, 0.5, 0.1098]], "relaxed_in": "r²SCAN", "starting_structure": "a calculated one from the Alexandria database"}, "ground_state": {"method": "r²SCAN", "program": "dft", "energy_above_hull_meV_per_atom": 114, "magnetic_order": "none"}, "notes_on_the_results": {"notes": ["The free electrons' plasma energy is 3.15 eV (3.5 at 31° from c, 3.1 at 27° from a and 2.9 along b). The plasmon is given for light polarised in the direction in which the crystal conducts best. That polarisation's ε₁ first rises through zero at 0.78 eV, but with an ε₂ of 36 that is too damped to count as a plasmon. The lowest zero that is sharp, or has little loss, is the plasmon at 12.57 eV.", "For light polarised in the direction in which the crystal conducts best, the ε₂ of the transitions between bands is already over 1 at 0.3 eV, the lowest energy that is looked at, so no onset is given. A clear window, in which it stays under 1 just above the plasmon, is looked for only where the plasmon lies under 5 eV.", "At 633 nm, by axis, ε is −0.05 + 23i at 44° from a, 6.0 + 17i at 40° from c and 7.6 + 4.4i along b. Depending on the polarisation, the reflectance runs from 26 to 56%, a contrast of 30 points.", "Between 0.5 and 5 eV, a small sphere of it in water absorbs with its most prominent peak at 1.11 eV, where its cross-section for each volume is 8.6 μm² per μm³ and ε is −1.1 + 5.4i for the polarisation that absorbs most. By 5 eV that cross-section has risen further, to 76. The sphere's plasmon needs ε₁ near −3.5 and a small ε₂.", "From 2.16 eV to 5.49 eV, ε₁ is negative for one polarisation and positive for another, and that is the widest of several such stretches. But to count as hyperbolic it has to be larger in size than ε₂ in both, and no such range is 0.05 eV wide. Within that stretch it comes nearest at 4.24 eV, where ε is −5.5 + 7.7i at 31° from c and 5.4 + 7.6i along b."]}, "run_times": {"this_property": ["r²SCAN single point with independent-particle optics (11 atoms, 216 k-points, 140 bands, k·p interpolation between the k-points): 46 s on 16 vCPUs (AMD EPYC)."]}}